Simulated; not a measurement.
{"series": "the step Si–Si + H₂O → Si–OH + H–Si, at the O vacancy of amorphous SiO₂ in a stack of monoclinic HfO₂(001) on amorphous SiO₂, by its depth at interface 1, monoclinic HfO₂(001) under amorphous SiO₂", "what_changes": "its depth, and with it the local bonds and strain, which differ from site to site", "about": "These values are gathered from the members' own records, and the series may have further members that aren't given here. A pair of members is compared in the methods that have both. The methods disagree on it if two put it in opposite orders, each by more than any stated margin, and it's otherwise too close to tell if one is within that margin. Signs are counted likewise. A percentage is null where the mean size is within the margin. Agreement between methods doesn't show that they're right.", "quantities": [{"quantity": "the barrier from the start, in eV", "methods_and_checks": ["Plane-wave PAW DFT, with waves that fade out about a cutoff of 510 eV and end at 561, the one k-point (¼, ¼, ¼) and 0.01 eV of Gaussian smearing. A learned potential proposed each route, and r²SCAN and HSE06 each relaxed its ends and its elastic band, unless a member's note says otherwise. The other hybrids are single points on HSE06's path, and the other functionals on r²SCAN's. Each member has its own lowest route, so the partner atoms can differ, as well as what the series changes. A route has a start and an end. Each is this route's own local minimum, with the reactants or the products side by side, and their lowest form can lie well under it. A site alone was relaxed once from the clean stack's structure, with no search for lower forms. Against 10 measured activation energies of H₂'s reaction with dangling bonds and of the H's loss, with zero-point terms, HSE06 was 0.35 eV off on average (16% of their size). That missed our marks, but beat predicting no change between like cases. The others' mean misses were: HISS 0.36 eV (17%), r²SCAN 0.39 eV (18%). At the Si and Ge of a channel, its barriers counted from H₂ in the gas were on average 0.33 eV too low (21%), and its energies to free an H atom 0.48 eV too high (18%). Some of the measured barriers count from H₂ dissolved in the oxide, which could move that first error by 0.1 eV (6%) either way. Those are all in Si, SiGe, SiC or SiO₂, and no other material's, passivant's or step's energy was checked."], "members": [{"member": "at a depth of 2.2 Å (O211, which was bonded to four O)", "note": "In HSE06 and r²SCAN the program warned that an end may lie above its minimum, which would make the barrier from it too low. In r²SCAN an atom over 5 Å away moves by over 0.4 Å between the ends, so the energies may include a change in the stack itself."}, {"member": "at a depth of 6.0 Å (O257, which was bonded to four O)", "note": "In HSE06 and r²SCAN an atom over 5 Å away moves by over 0.4 Å between the ends, so the energies may include a change in the stack itself.", "HSE06": 1.89, "HISS": 2.07, "r²SCAN": 1.81, "r²SCAN+rVV10": 1.8, "RPBE": 1.77}]}, {"quantity": "the reverse barrier, in eV", "methods_and_checks": ["Plane-wave PAW DFT, with waves that fade out about a cutoff of 510 eV and end at 561, the one k-point (¼, ¼, ¼) and 0.01 eV of Gaussian smearing. A learned potential proposed each route, and r²SCAN and HSE06 each relaxed its ends and its elastic band, unless a member's note says otherwise. The other hybrids are single points on HSE06's path, and the other functionals on r²SCAN's. Each member has its own lowest route, so the partner atoms can differ, as well as what the series changes. A route has a start and an end. Each is this route's own local minimum, with the reactants or the products side by side, and their lowest form can lie well under it. A site alone was relaxed once from the clean stack's structure, with no search for lower forms. Against 10 measured activation energies of H₂'s reaction with dangling bonds and of the H's loss, with zero-point terms, HSE06 was 0.35 eV off on average (16% of their size). That missed our marks, but beat predicting no change between like cases. The others' mean misses were: HISS 0.36 eV (17%), r²SCAN 0.39 eV (18%). At the Si and Ge of a channel, its barriers counted from H₂ in the gas were on average 0.33 eV too low (21%), and its energies to free an H atom 0.48 eV too high (18%). Some of the measured barriers count from H₂ dissolved in the oxide, which could move that first error by 0.1 eV (6%) either way. Those are all in Si, SiGe, SiC or SiO₂, and no other material's, passivant's or step's energy was checked."], "members": [{"member": "at a depth of 2.2 Å (O211, which was bonded to four O)", "note": "In HSE06 and r²SCAN the program warned that an end may lie above its minimum, which would make the barrier from it too low. In r²SCAN an atom over 5 Å away moves by over 0.4 Å between the ends, so the energies may include a change in the stack itself.", "HSE06": 2.54, "HISS": 2.81, "r²SCAN": 2.62, "r²SCAN+rVV10": 2.58, "RPBE": 2.48}, {"member": "at a depth of 6.0 Å (O257, which was bonded to four O)", "note": "In HSE06 and r²SCAN an atom over 5 Å away moves by over 0.4 Å between the ends, so the energies may include a change in the stack itself.", "HSE06": 2.42, "HISS": 2.7, "r²SCAN": 2.48, "r²SCAN+rVV10": 2.45, "RPBE": 2.28}], "agreement": {"margin": 0.05, "all methods": {"on_each_member's_sign": {"agree": 2, "disagree": 0}, "on_each_pair's_order": {"agree": 1, "disagree": 0}}, "HISS against HSE06": {"on_each_member's_sign": {"agree": 2, "disagree": 0}, "on_each_pair's_order": {"agree": 1, "disagree": 0}, "mean_difference": 0.275, "mean_absolute_difference_as_percent_of_the_mean_size": 11.1, "mean_absolute_difference_in_changes_between_members_as_percent_of_their_mean_size": 8.3}, "r²SCAN against HSE06": {"on_each_member's_sign": {"agree": 2, "disagree": 0}, "on_each_pair's_order": {"agree": 1, "disagree": 0}, "mean_difference": 0.07, "mean_absolute_difference_as_percent_of_the_mean_size": 2.8, "mean_absolute_difference_in_changes_between_members_as_percent_of_their_mean_size": 16.7}, "r²SCAN+rVV10 against HSE06": {"on_each_member's_sign": {"agree": 2, "disagree": 0}, "on_each_pair's_order": {"agree": 1, "disagree": 0}, "mean_difference": 0.035, "mean_absolute_difference_as_percent_of_the_mean_size": 1.4, "mean_absolute_difference_in_changes_between_members_as_percent_of_their_mean_size": 8.3}, "RPBE against HSE06": {"on_each_member's_sign": {"agree": 2, "disagree": 0}, "on_each_pair's_order": {"agree": 1, "disagree": 0}, "mean_difference": -0.1, "mean_absolute_difference_as_percent_of_the_mean_size": 4.0, "mean_absolute_difference_in_changes_between_members_as_percent_of_their_mean_size": 66.7}}}, {"quantity": "the reaction energy, in eV", "methods_and_checks": ["Plane-wave PAW DFT, with waves that fade out about a cutoff of 510 eV and end at 561, the one k-point (¼, ¼, ¼) and 0.01 eV of Gaussian smearing. A learned potential proposed each route, and r²SCAN and HSE06 each relaxed its ends and its elastic band, unless a member's note says otherwise. The other hybrids are single points on HSE06's path, and the other functionals on r²SCAN's. Each member has its own lowest route, so the partner atoms can differ, as well as what the series changes. A route has a start and an end. Each is this route's own local minimum, with the reactants or the products side by side, and their lowest form can lie well under it. A site alone was relaxed once from the clean stack's structure, with no search for lower forms. Against 10 measured activation energies of H₂'s reaction with dangling bonds and of the H's loss, with zero-point terms, HSE06 was 0.35 eV off on average (16% of their size). That missed our marks, but beat predicting no change between like cases. The others' mean misses were: HISS 0.36 eV (17%), r²SCAN 0.39 eV (18%). At the Si and Ge of a channel, its barriers counted from H₂ in the gas were on average 0.33 eV too low (21%), and its energies to free an H atom 0.48 eV too high (18%). Some of the measured barriers count from H₂ dissolved in the oxide, which could move that first error by 0.1 eV (6%) either way. Those are all in Si, SiGe, SiC or SiO₂, and no other material's, passivant's or step's energy was checked."], "members": [{"member": "at a depth of 2.2 Å (O211, which was bonded to four O)", "note": "In HSE06 and r²SCAN the program warned that an end may lie above its minimum, which would make the barrier from it too low. In r²SCAN an atom over 5 Å away moves by over 0.4 Å between the ends, so the energies may include a change in the stack itself.", "HSE06": -0.95, "HISS": -1.11, "r²SCAN": -1.09, "r²SCAN+rVV10": -1.07, "RPBE": -0.78}, {"member": "at a depth of 6.0 Å (O257, which was bonded to four O)", "note": "In HSE06 and r²SCAN an atom over 5 Å away moves by over 0.4 Å between the ends, so the energies may include a change in the stack itself.", "HSE06": -0.53, "HISS": -0.63, "r²SCAN": -0.66, "r²SCAN+rVV10": -0.66, "RPBE": -0.51}], "agreement": {"margin": 0.05, "all methods": {"on_each_member's_sign": {"agree": 2, "disagree": 0}, "on_each_pair's_order": {"agree": 1, "disagree": 0}}, "HISS against HSE06": {"on_each_member's_sign": {"agree": 2, "disagree": 0}, "on_each_pair's_order": {"agree": 1, "disagree": 0}, "mean_difference": -0.13, "mean_absolute_difference_as_percent_of_the_mean_size": 17.6, "mean_absolute_difference_in_changes_between_members_as_percent_of_their_mean_size": 14.3}, "r²SCAN against HSE06": {"on_each_member's_sign": {"agree": 2, "disagree": 0}, "on_each_pair's_order": {"agree": 1, "disagree": 0}, "mean_difference": -0.135, "mean_absolute_difference_as_percent_of_the_mean_size": 18.2, "mean_absolute_difference_in_changes_between_members_as_percent_of_their_mean_size": 2.4}, "r²SCAN+rVV10 against HSE06": {"on_each_member's_sign": {"agree": 2, "disagree": 0}, "on_each_pair's_order": {"agree": 1, "disagree": 0}, "mean_difference": -0.125, "mean_absolute_difference_as_percent_of_the_mean_size": 16.9, "mean_absolute_difference_in_changes_between_members_as_percent_of_their_mean_size": 2.4}, "RPBE against HSE06": {"on_each_member's_sign": {"agree": 2, "disagree": 0}, "on_each_pair's_order": {"agree": 1, "disagree": 0}, "mean_difference": 0.095, "mean_absolute_difference_as_percent_of_the_mean_size": 12.8, "mean_absolute_difference_in_changes_between_members_as_percent_of_their_mean_size": 35.7}}}, {"quantity": "the top's height over the separated reactants, with the site neutral, any molecule in the gas and any carrier at the band edge of monoclinic HfO₂, in eV", "methods_and_checks": ["Plane-wave PAW DFT, with waves that fade out about a cutoff of 510 eV and end at 561, the one k-point (¼, ¼, ¼) and 0.01 eV of Gaussian smearing. A learned potential proposed each route, and r²SCAN and HSE06 each relaxed its ends and its elastic band, unless a member's note says otherwise. The other hybrids are single points on HSE06's path, and the other functionals on r²SCAN's. Each member has its own lowest route, so the partner atoms can differ, as well as what the series changes. A route has a start and an end. Each is this route's own local minimum, with the reactants or the products side by side, and their lowest form can lie well under it. A site alone was relaxed once from the clean stack's structure, with no search for lower forms. Against 10 measured activation energies of H₂'s reaction with dangling bonds and of the H's loss, with zero-point terms, HSE06 was 0.35 eV off on average (16% of their size). That missed our marks, but beat predicting no change between like cases. The others' mean misses were: HISS 0.36 eV (17%), r²SCAN 0.39 eV (18%). At the Si and Ge of a channel, its barriers counted from H₂ in the gas were on average 0.33 eV too low (21%), and its energies to free an H atom 0.48 eV too high (18%). Some of the measured barriers count from H₂ dissolved in the oxide, which could move that first error by 0.1 eV (6%) either way. Those are all in Si, SiGe, SiC or SiO₂, and no other material's, passivant's or step's energy was checked."], "members": [{"member": "at a depth of 2.2 Å (O211, which was bonded to four O)", "note": "In HSE06 and r²SCAN the program warned that an end may lie above its minimum, which would make the barrier from it too low. In r²SCAN an atom over 5 Å away moves by over 0.4 Å between the ends, so the energies may include a change in the stack itself."}, {"member": "at a depth of 6.0 Å (O257, which was bonded to four O)", "note": "In HSE06 and r²SCAN an atom over 5 Å away moves by over 0.4 Å between the ends, so the energies may include a change in the stack itself.", "HSE06": 1.88, "HISS": 1.99, "r²SCAN": 1.58, "r²SCAN+rVV10": 1.37, "RPBE": 2.12}]}]}